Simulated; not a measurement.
{"formula": "Ba2TiSi2O8", "space_group": "P4bm", "property": "point defect", "of": {"defect": "Si on Ti's site"}, "method": {"name": "HSE06 supercell at one k-point, with the atoms held where r²SCAN left them after a search in PBEsol, and corrected for its size", "program": "VASP 6.6.1, with our DFT code for the band gap and the permittivities, and pydefect 0.10.1 for the correction"}, "notes": ["Charges from +2 to −2 were calculated, in a supercell of 52 atoms whose images lie 10.0 Å apart. There, at one mean-value k-point, away from Γ, VASP relaxed 17 defect structures with PBEsol, and then, with r²SCAN, the best at each charge that the defect held. A relaxation stops, often at its first step in the second functional, once it is predicted to gain under 4 meV more in the first or 8 meV in the second, and that gain is counted. One that runs out of steps may have up to 50 meV left. The size correction (after Kumagai and Oba) uses a static permittivity of 8.1 to 16.4 by axis.", "An electron that might trap itself beside it wasn't sought. This Si has no valence electron left to give once the defect's charge is 0, so at +2 the further holes are on the host's atoms. Only the nearest neighbours are listed, so longer bonds may be left out.", "In such a compound of Ti, HSE06's gap may be too wide as well as too narrow, and the levels' depths err with it.", "The remaining notes are on the crystal's structure and ground state.", "In a wide-gap oxide of Ti, V, Nb, Ta, Mo or W, the gap in r²SCAN is typically 0 to 15% below the measured edge of absorption, by our tests."], "caution": "Some of these results are doubtful; see the notes after them.", "structure": {"cell": {"a": 8.552, "c": 5.214}, "sites": [["Ba", "4c", 0.1731, 0.6731, 0], ["Ti", "2a", 0, 0, 0.4596], ["Si", "4c", 0.3719, 0.8719, 0.4831], ["O", "2a", 0, 0, 0.7833], ["O", "2b", 0.5, 0, 0.3673], ["O", "4c", 0.3736, 0.8736, 0.7884], ["O", "8d", 0.0772, 0.2073, 0.3518]], "relaxed_in": "r²SCAN", "starting_structure": "a measured one from the Crystallography Open Database"}, "values": {"host_band_gap_eV": 5.85, "stable_charges": null, "transition_levels": [{"charges": "+2/+1", "above_valence_band_eV": null, "below_conduction_band_eV": null}, {"charges": "+1/0", "above_valence_band_eV": null, "below_conduction_band_eV": null}]}, "ground_state": {"method": "r²SCAN", "program": "our DFT code", "energy_above_hull_meV_per_atom": 0, "magnetic_order": "none"}, "notes_on_the_results": {"notes": ["VASP then ran HSE06 on three of the defect's structures and on the perfect cell, with the atoms held. Those are the states that were stable in r²SCAN or might become so, and the hybrid hasn't tested any other charge. The valence-band top is the perfect cell's highest level, moved by r²SCAN's step from its k-point to the true top, and the gap of 5.8 eV is HSE06's by our DFT code.", "The study in r²SCAN has these doubts. At a charge of +1, but for the move of the valence-band top to HSE06's, holes are bound hardly more deeply than in the perfect crystal, if at all, and may lie on the host. So that charge isn't counted. Whether a charge more positive than 0 is stable isn't known, since that turns on an energy that this method can't give. The hybrid ran only on its structures, so a level beside a charge of +1 isn't settled here either.", "As the Fermi level rises through the gap, the defect's charge seems to go from +2 to +1, then 0. (+2/+1) isn't settled, and came out 0.46 eV above the valence-band top and 5.39 eV below the conduction-band bottom. (+1/0) isn't settled, and came out 1.41 eV above the valence-band top and 4.44 eV below the conduction-band bottom. No negative state was found to be stable in the gap.", "Counting from the valence-band top, the study from r²SCAN's energies, in the same gap, has (+2/+1) at 0.29 eV; (+1/0) at 1.37 eV. Not all of that study's levels are settled.", "At a charge of 0, it has 5 O at 1.61 to 1.81 Å, where Ti had 5 O at 1.69 to 1.97 Å. At a charge of +1, with one unpaired electron and 86% of the atoms' spin on one O, it has 5 O at 1.69 to 1.75 Å, where Ti had 5 O at 1.69 to 1.97 Å. At a charge of +2, it has 5 O at 1.63 to 2.00 Å, where Ti had 5 O at 1.69 to 1.97 Å, and lies 0.3 Å off the site, and one O atom has moved 1.0 Å off its site, and two O have formed a bond of 1.54 Å.", "At a charge of +2, HSE06 leaves a force of 0.9 eV/Å, net of any in the perfect cell, on an atom, so that state might gain up to some tenths of an eV by relaxing."], "on_the_method": {"known_error": "This sort of defect wasn't checked systematically, but donors' levels deeper than 0.1 eV were 0.3 eV from measured ones on average, and anion vacancies' 0.5 eV."}}, "run_times": {"this_property": ["Our DFT code, r²SCAN single point (26 atoms, 24 k-points): 9 s on 4 vCPUs (Intel Xeon 6975P-C).", "Our DFT code, HSE06 single point with band energies (26 atoms, 16 k-points, bands at 5 k-points): 2.0 min on 16 vCPUs (AMD EPYC).", "Our DFT code, r²SCAN single point with band energies (26 atoms, 54 k-points, bands at 4 k-points): 25 s on 4 vCPUs (Intel Xeon 6975P-C).", "Our DFT code, r²SCAN DFPT Γ-point phonons, permittivity and Born charges with their ground state (26 atoms, 24 k-points, further k-points of its own for the field's response): 98 s on 16 vCPUs (AMD EPYC).", "pydefect, finite-size charge corrections, 17 runs: 1 to 3 s each on 4 vCPUs, summing to 34 s.", "Its runs, timed or not, include those on the perfect crystal, and the semilocal search for the defect's structures."]}}